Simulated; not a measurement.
{"formula": "CsK2CoH6", "space_group": "R-3", "property": "electric field gradients and quadrupole couplings", "method": {"name": "r²SCAN", "program": "dft", "known_error": "In our tests on 74 crystals, 83 quadrupole couplings of various elements lay typically 10% from the measured ones, and within 25% four times in five, though small ones can be far off."}, "notes": ["The gradients are for atoms at rest. Vzz is the tensor's principal value of largest size. A coupling is the size of eQVzz/h, for the isotope's tabulated quadrupole moment Q (Stone, IAEA, INDC(NDS)-0833, 2021).", "Our tests had no ²H.", "The remaining notes are on the crystal's structure and ground state.", "The gap in r²SCAN is typically 20 to 30% too narrow, by our tests."], "values": {"sites": {"Cs": {"Vzz_1e21_V_per_m2": 3.72, "asymmetry": 0.0, "isotope": "133Cs", "quadrupole_coupling_size_MHz": 0.309, "highest_NQR_line_MHz": 0.066}, "K": {"Vzz_1e21_V_per_m2": -0.52, "asymmetry": 0.0, "isotope": "39K", "quadrupole_coupling_size_MHz": 0.765, "highest_NQR_line_MHz": 0.382}, "Co": {"Vzz_1e21_V_per_m2": -0.69, "asymmetry": 0.0, "Vzz_axis": "along c", "isotope": "59Co", "quadrupole_coupling_size_MHz": 6.99, "highest_NQR_line_MHz": 1.5}, "H": {"Vzz_1e21_V_per_m2": 1.15, "asymmetry": 0.03, "isotope": "2H", "quadrupole_coupling_size_MHz": 0.079, "highest_NQR_line_MHz": 0.06}}}, "structure": {"cell": {"a": 6.167, "c": 14.044}, "sites": [["Cs", "3a", 0, 0, 0], ["K", "6c", 0, 0, 0.2597], ["Co", "3b", 0, 0, 0.5], ["H", "18f", 0.021, 0.2152, 0.5637]], "relaxed_in": "r²SCAN", "starting_structure": "a calculated one from the Alexandria database"}, "ground_state": {"method": "r²SCAN", "program": "dft", "energy_above_hull_meV_per_atom": 37, "magnetic_order": "none"}, "notes_on_the_results": {"notes": ["By Löwdin's projections, Co's d orbitals hold 7.93 electrons, and dxy + dx²−y² − (dxz + dyz)/2 − dz² is −0.01, with z along the axis of Vzz. These counts move charge from anions to cations, so they compare only between sites with like neighbours, and to about 0.03 electron. A positive imbalance makes Vzz more positive, but uneven p orbitals, which aren't counted, often outweigh it."]}, "run_times": {"this_property": ["r²SCAN single point with electric field gradients (10 atoms, 7×7×7 k-mesh): 22 s on 4 vCPUs (Intel Xeon).", "r²SCAN single point (10 atoms, 7×7×7 k-mesh): 27 s on 4 vCPUs (Intel Xeon).", "Together these used 3.3 vCPU-minutes."]}}